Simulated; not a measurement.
{"title": "SiH₂Cl* → SiH₂* + Cl*, at neighbouring atoms of two dimers in one row (Ge–SiH₂Cl and Ge–Cl) on Ge(001)-2×1", "sort": "decomposition of an adsorbed fragment", "process": "epitaxy on Ge from the vapour, or its doping, pretreatment or contamination", "equation": "SiH₂Cl* → SiH₂* + Cl*", "surface": "Ge(001)-2×1: rows of dimers, eight to a cell. It is clean but for the reacting site. The site is neighbouring atoms of two dimers in one row (Ge and Ge), of which the first bears SiH₂Cl and the second Cl. In the equation, * marks a group on the surface.", "series": [{"series": "decomposition of an adsorbed fragment, as the site changes (reaction: SiH₂Cl* → SiH₂* + Cl*; crystal: Ge; face: (001)-2×1; cover of the other sites: none; other atom's group: Cl)", "what_changes": "the site", "here": "at neighbouring atoms of two dimers in one row (Ge–SiH₂Cl and Ge–Cl)"}, {"series": "decomposition of an adsorbed fragment, as the crystal changes (reaction: SiH₂Cl* → SiH₂* + Cl*; face: (001)-2×1; cover of the other sites: none; site: neighbouring atoms of two dimers in one row; other atom's group: Cl)", "what_changes": "the crystal", "here": "Ge, at neighbouring atoms of two dimers in one row (Ge–SiH₂Cl and Ge–Cl)"}, {"series": "decomposition of an adsorbed fragment, as the reaction changes (crystal: Ge; face: (001)-2×1; cover of the other sites: none; site: neighbouring atoms of two dimers in one row; other atom's group: Cl)", "what_changes": "the reaction", "here": "SiH₂Cl* → SiH₂* + Cl*, at neighbouring atoms of two dimers in one row (Ge–SiH₂Cl and Ge–Cl)"}], "method": {"slab": "The slab has 7 atomic layers, and was built at the bulk's r²SCAN+rVV10 lattice constants. Its lowest two layers are held, as is the underside's ending of H. The top's reconstruction and cover were chosen, and weren't tested against others. For this record DFT relaxed all but the 64 held atoms of the slab's 149 (Ge₁₁₂SiH₃₄Cl₂), in a periodic cell of 16.00 by 16.00 Å at 90° (2.56 nm²) that is 25 Å high.", "dft": "Plane-wave PAW DFT in our DFT code, with a cutoff of 510 eV (around which the plane waves fade out), the single k-point (0.25, 0.25), Gaussian smearing of 0.02 eV and a dipole correction. Structures were converged on r²SCAN+rVV10's own forces, to 0.03 eV/Å unless a doubt says otherwise, by our optimiser, in which a learned potential only chooses the next point. Each energy is then a single point with a search for lower electronic states, magnetic ones included. The values in HSE06-D3(BJ), rev-vdW-DF2 and RPBE are such single points on r²SCAN+rVV10's structures, and not those methods' own minima or saddles. RPBE has no dispersion term, so can put a state that dispersion binds, as it does a large adsorbed molecule, far too high.", "search": "Paths were searched with the potential PET-MAD (PET-MAD-S 1.6, learned from r²SCAN without spin), with D3(BJ) added. From 7 choices of reacting atoms it relaxed 108 poses with the bonds half made, tried to climb from 15 of them to saddles, and drove the bonds from 10 other starts, and found 8 paths, repeats included. The choices were of these sorts: the group's Cl moves to a surface Ge atom that is bonded to its site, and its Si atom bonds to a surface Ge atom that is bonded to its site; the group's Cl moves to a surface Ge atom that is bonded to its site, and its Si atom bonds to a surface Ge atom that is two bonds from its site; the group's Cl moves to a surface Ge atom that is two bonds from its site, and its Si atom bonds to a surface Ge atom that is bonded to its site; the group's Cl moves to a surface Ge atom that is three or more bonds from its site, and its Si atom bonds to a surface Ge atom that is bonded to its site; the group's Cl moves to a surface Ge atom that is three or more bonds from its site, and its Si atom bonds to a surface Ge atom that is two bonds from its site. 3 of the lowest paths were then tried in DFT. The record gives one that runs downhill from the gas if there is one, and otherwise the lowest, preferring those without side reactions. Each saddle has a negative curvature in DFT, and was followed down on both sides. A lower path, or another reaction altogether, may exist.", "zero_point_terms": "They are harmonic, from the vibrations of 10 atoms at and around the reacting bonds, with all the others held. Each is for r²SCAN+rVV10's own states, and needn't suit a method whose value is between others.", "warnings": "The optimiser's points go through the program's interface for dynamics, which can warn of a trajectory's energy whenever the search jumps to an unrelated structure. A real change of electronic state at a given structure shows against its single point, and is then listed as a doubt."}, "known_errors": ["This sort of step missed our check against measurements. Against a barrier that we estimated from the measured lifetime of SiH₃ on Si(001) and an assumed prefactor, with zero-point terms added and the lowest of our mechanisms, r²SCAN+rVV10 was 0.34 eV too low (36% of its size). On the same structures the error was 0.34 eV (37%) in HSE06-D3(BJ), 0.53 eV (56%) in rev-vdW-DF2, 0.40 eV (43%) in RPBE.", "In 94 random steps of this kind, a second search with two to four times the tries found a path more than 0.1 eV lower, or one with no barrier, in 6, where barriers averaged 1.0 eV. Six slower ones hadn't ended, and neither search can find a mechanism that wasn't among its routes.", "On our structures, mostly of non-metals, VASP's single points repeated 133 of r²SCAN+rVV10's barriers to 0.008 eV on average (1% of their mean size), and 159 reaction energies to 0.012 eV (1%). A finer k-mesh moved such values by under 0.01 eV on average (under 1%), and by 0.17 eV at most.", "Energies are electronic ones, extrapolated to no smearing, with no zero-point, thermal or entropy terms and no spin–orbit coupling. They hold for this slab and coverage, and the slab's size wasn't varied for this case."], "reacting_bonds": {"site_and_mechanism": "the group's Cl moves to a surface Ge atom that is bonded to its site, and its Si atom bonds to a surface Ge atom that is bonded to its site", "bonds_to_form": ["Cl147–Ge12", "Si146–Ge12"], "bonds_to_break": ["Si146–Cl147"], "bonds_free_to_break_or_stay": ["Ge11–Ge12"]}, "outcome": "One saddle was found on the path.", "values": [{"quantity": "barrier", "definition": "The energy of the saddle less that of the surface before the step. The path itself starts 0.08 eV above the latter, and no barrier between those two was calculated.", "eV": {"r²SCAN+rVV10": 0.77, "HSE06-D3(BJ)": 0.77, "rev-vdW-DF2": 0.68, "RPBE": 0.8}, "agreement": "The slab's 3 methods with dispersion span 0.09 eV, or 12% of r²SCAN+rVV10's value.", "zero_point_term_to_add_eV": {"r²SCAN+rVV10": -0.02}}, {"quantity": "reverse barrier", "definition": "The energy of the saddle less that of the path's end.", "eV": {"r²SCAN+rVV10": 0.49, "HSE06-D3(BJ)": 0.46, "rev-vdW-DF2": 0.41, "RPBE": 0.28}, "agreement": "The slab's 3 methods with dispersion span 0.08 eV, or 16% of r²SCAN+rVV10's value.", "zero_point_term_to_add_eV": {"r²SCAN+rVV10": 0.0}}, {"quantity": "reaction energy", "definition": "The energy of the path's end less that of the surface before the step. It's negative where the step releases energy. The product is the minimum in which this path ends, and may not be the lowest.", "eV": {"r²SCAN+rVV10": 0.28, "HSE06-D3(BJ)": 0.31, "rev-vdW-DF2": 0.27, "RPBE": 0.52}, "agreement": "The slab's 3 methods with dispersion agree on the sign, and span 0.04 eV, or 14% of r²SCAN+rVV10's value. RPBE, without dispersion, has the same sign as r²SCAN+rVV10.", "zero_point_term_to_add_eV": {"r²SCAN+rVV10": -0.02}}, {"quantity": "reaction energy to the lowest product found", "definition": "The same equation's energy, to the lowest product of a separate search over sites and conformers, which a learned potential proposed and DFT relaxed. No path to that product was calculated. This case's series take this value. Its route or site, before it relaxed: the group's Cl moves to a surface Ge atom that is bonded to its site, and its Si atom bonds to a surface Ge atom that is two bonds from its site. In it Ge7 is bonded to Ge23, Si146, Ge8 and Ge19; Ge12 is bonded to Cl147, Ge24, Ge28 and Ge11; Si146 is bonded to H149, H148, Ge11 and Ge7; Cl147 is bonded to Ge12.", "eV": {"r²SCAN+rVV10": 0.1, "HSE06-D3(BJ)": 0.17, "rev-vdW-DF2": 0.18, "RPBE": 0.21}, "agreement": "The slab's 3 methods with dispersion agree on the sign, and span 0.08 eV. RPBE, without dispersion, has the same sign as r²SCAN+rVV10."}], "rate_constants": {"about": "log₁₀ of rates in s⁻¹ over one saddle at one site, by harmonic transition-state theory. Each takes its method's energies, and r²SCAN+rVV10's quantum vibrations of the atoms that the zero-point terms cover, with those under 50 cm⁻¹ raised to that. The spread is that of the methods with dispersion. It isn't the whole error, since tunnelling, other paths, anharmonic motion and the other atoms' entropy are left out. None is given where a barrier is too low for the theory, or from a molecule that the method binds by under 3kT. They haven't been checked against measurements, and aren't rates of growth or etching.", "tables": [{"of": "From the surface before the step over the saddle.", "rates": [{"celsius": 300, "log10_per_second": {"r²SCAN+rVV10": 5.7, "HSE06-D3(BJ)": 5.7, "rev-vdW-DF2": 6.5, "RPBE": 5.4}, "spread_in_decades": 0.8}, {"celsius": 400, "log10_per_second": {"r²SCAN+rVV10": 6.7, "HSE06-D3(BJ)": 6.7, "rev-vdW-DF2": 7.4, "RPBE": 6.5}, "spread_in_decades": 0.7}, {"celsius": 500, "log10_per_second": {"r²SCAN+rVV10": 7.4, "HSE06-D3(BJ)": 7.5, "rev-vdW-DF2": 8.0, "RPBE": 7.2}, "spread_in_decades": 0.6}]}, {"of": "Backwards from the path's end over the saddle.", "rates": [{"celsius": 300, "log10_per_second": {"r²SCAN+rVV10": 8.2, "HSE06-D3(BJ)": 8.4, "rev-vdW-DF2": 8.8, "RPBE": 10.0}, "spread_in_decades": 0.6}, {"celsius": 400, "log10_per_second": {"r²SCAN+rVV10": 8.8, "HSE06-D3(BJ)": 9.0, "rev-vdW-DF2": 9.4, "RPBE": 10.3}, "spread_in_decades": 0.6}, {"celsius": 500, "log10_per_second": {"r²SCAN+rVV10": 9.3, "HSE06-D3(BJ)": 9.5, "rev-vdW-DF2": 9.8, "RPBE": 10.6}, "spread_in_decades": 0.5}]}]}, "notes": ["The search met a form of the surface 0.07 eV below the one that it began from, and energies count from the lower. A state that doesn't share that form may be too high by about as much."], "states": {"about": "All of these are r²SCAN+rVV10's, unless a key names another method. An atom's number is its place in the cell, and a bonded neighbour is any atom within about 1.3 times the sum of the covalent radii, which at a saddle can be a mere contact. Energies count from the surface before the step, with any arriving gas far away. An imaginary wavenumber is from DFT's curvature along a direction that the optimiser's model gave, so its size is a lower limit. Stiff vibrations are the harmonic ones above 1300 cm⁻¹, of the atoms around the reacting bonds alone. Bader's charges are left out where their basins were doubtful, and on a slab with covalent bonds between like atoms, where their signs can mislead. Löwdin's are on another scale, and are too positive by the electrons that their orbitals miss, as their mean shows. A slab's gap and edges are those of the whole thin slab at its k-points, surface states and underside included, so they aren't the material's own. Those points omit Γ, so they can overstate even the slab's gap, and serve only to compare states. The dipole is the whole cell's, and is positive where its positive end is on top.", "in_order": [{"state": "the surface before the step", "is": "a minimum", "energy_eV": 0.0, "lengths_Å": {"Cl147–Ge12": 4.78, "Si146–Ge12": 4.07, "Si146–Cl147": 2.08, "Ge11–Ge12": 2.5}, "stiff_vibrations_per_cm": [2223, 2244], "bonded_neighbours_Å": {"Ge11": "Si146 2.37, Ge27 2.45, Ge23 2.45, Ge12 2.50", "Ge12": "Ge28 2.43, Ge24 2.43, Ge11 2.50", "Si146": "H148 1.48, H149 1.48, Cl147 2.08, Ge11 2.37", "Cl147": "Si146 2.08"}, "loewdin_charges_e": {"Ge11": -0.04, "Ge12": 0.2, "Si146": 0.67, "Cl147": -0.24, "mean of all atoms": 0.03}, "gap_eV": {"r²SCAN+rVV10": 0.74, "HSE06-D3(BJ)": 1.08}, "band_edges_from_the_vacuum_eV": {"r²SCAN+rVV10": {"highest_filled": -5.29, "lowest_empty": -4.55}, "HSE06-D3(BJ)": {"highest_filled": -5.4, "lowest_empty": -4.32}}, "dipole_e_Å": -0.31}, {"state": "the path's start", "is": "a minimum", "energy_eV": 0.08, "lengths_Å": {"Cl147–Ge12": 3.01, "Si146–Ge12": 3.56, "Si146–Cl147": 2.1, "Ge11–Ge12": 2.51}}, {"state": "the saddle", "is": "a saddle", "energy_eV": 0.77, "lengths_Å": {"Cl147–Ge12": 2.4, "Si146–Ge12": 2.6, "Si146–Cl147": 2.4, "Ge11–Ge12": 3.11}, "angles_deg": {"Si146–Cl147–Ge12": 66, "Ge11–Ge12–Cl147": 105, "Cl147–Si146–Ge12": 57, "Ge11–Ge12–Si146": 47}, "imaginary_wavenumber_per_cm": 81, "stiff_vibrations_per_cm": [2225, 2262], "bonded_neighbours_Å": {"Ge11": "Si146 2.34, Ge23 2.46, Ge27 2.46", "Ge12": "Cl147 2.40, Ge24 2.46, Ge28 2.46, Si146 2.60", "Si146": "H148 1.48, H149 1.48, Ge11 2.34, Ge12 2.60, Cl147 2.40", "Cl147": "Ge12 2.40, Si146 2.40"}, "loewdin_charges_e": {"Ge11": 0.04, "Ge12": 0.23, "Si146": 0.55, "Cl147": -0.19, "mean of all atoms": 0.03}, "gap_eV": {"r²SCAN+rVV10": 0.77, "HSE06-D3(BJ)": 1.12}, "dipole_e_Å": -0.23}, {"state": "the path's end", "is": "a minimum", "energy_eV": 0.28, "lengths_Å": {"Cl147–Ge12": 2.22, "Si146–Ge12": 2.41, "Si146–Cl147": 3.58, "Ge11–Ge12": 3.6}, "stiff_vibrations_per_cm": [2196, 2220], "bonded_neighbours_Å": {"Ge11": "Si146 2.34, Ge23 2.41, Ge27 2.41", "Ge12": "Cl147 2.22, Si146 2.41, Ge24 2.45, Ge28 2.45", "Si146": "H148 1.48, H149 1.49, Ge11 2.34, Ge12 2.41", "Cl147": "Ge12 2.22"}, "loewdin_charges_e": {"Ge11": 0.14, "Ge12": 0.26, "Si146": 0.33, "Cl147": -0.26, "mean of all atoms": 0.03}, "gap_eV": {"r²SCAN+rVV10": 0.57, "HSE06-D3(BJ)": 0.83}, "dipole_e_Å": -0.41}]}, "structures": {"about": "Positions in Å of the reacting groups and the atoms that hold them, with the vacuum along +z. The slab is periodic in its plane, so two bonded atoms may be printed a cell apart. The minima and saddles are r²SCAN+rVV10's.", "the path's start": "Ge11 8.72 8.02 15.23; Ge12 11.21 8.02 14.88; Ge23 8.06 5.98 14.04; Ge24 11.92 5.82 14.09; Ge27 8.08 10.07 14.06; Ge28 11.91 10.22 14.11; Si146 8.90 7.83 17.59; Cl147 10.97 8.04 17.88; H148 8.25 8.87 18.42; H149 8.56 6.47 18.08", "the saddle": "Ge11 8.35 8.02 15.39; Ge12 11.45 8.01 15.03; Ge23 8.10 5.98 14.04; Ge24 11.90 5.80 14.07; Ge27 8.12 10.05 14.03; Ge28 11.89 10.24 14.08; Si146 9.92 8.00 17.13; Cl147 12.32 7.99 17.26; H148 9.82 9.26 17.90; H149 9.82 6.74 17.90", "the path's end": "Ge11 8.30 8.02 15.21; Ge12 11.90 8.02 15.29; Ge23 8.02 5.94 14.02; Ge24 11.95 5.88 14.10; Ge27 8.04 10.10 14.02; Ge28 11.95 10.17 14.12; Si146 10.02 8.01 16.80; Cl147 13.59 7.98 16.73; H148 10.01 9.24 17.64; H149 10.02 6.77 17.63"}, "run_times": ["relaxations with the learned potential PET-MAD and D3(BJ) (149 atoms): 60 s on 8 vCPUs (Intel Xeon).", "r²SCAN+rVV10 relaxation in our DFT code, with the learned potential PET-MAD choosing the steps, 19 runs (149 to 151 atoms): 131 to 1,107 s each on 16 vCPUs (AMD EPYC, AMD EPYC 9755, Intel Xeon).", "r²SCAN+rVV10 single point in our DFT code, with a search for lower electronic states, 18 runs (149 atoms): 257 to 2,574 s each on 16 vCPUs (AMD EPYC, Intel Xeon, Intel Xeon 6975P-C).", "search for the step's paths with the learned potential PET-MAD and D3(BJ) (149 atoms): 2,442 s on 16 vCPUs (Intel Xeon).", "r²SCAN+rVV10 search for saddles and their ends in our DFT code, with the learned potential PET-MAD choosing the steps (149 atoms): 8,660 s on 16 vCPUs (Intel Xeon).", "rev-vdW-DF2 single point in our DFT code, with a search for lower electronic states, 2 runs (149 atoms): 298 to 503 s each on 16 vCPUs (Intel Xeon).", "RPBE single point in our DFT code, with a search for lower electronic states, 2 runs (149 atoms): 153 to 372 s each on 16 vCPUs (AMD EPYC, Intel Xeon 6975P-C).", "HSE06-D3(BJ) single point in our DFT code, with a search for lower electronic states, 2 runs (149 atoms): 38 s each on one H100.", "rev-vdW-DF2 single points on 2 structures in our DFT code, with a search for lower electronic states (149 atoms): 901 s on 16 vCPUs (Intel Xeon).", "RPBE single points on 2 structures in our DFT code, with a search for lower electronic states (149 atoms): 446 s on 16 vCPUs (Intel Xeon).", "a run of our DFT code that needed more memory, 2 runs (149 atoms): 547 to 640 s each on 16 vCPUs (AMD EPYC).", "HSE06-D3(BJ) single points on 2 structures in our DFT code, with a search for lower electronic states (149 atoms): 3,905 s on 32 vCPUs (AMD EPYC 9755).", "r²SCAN+rVV10 force constants by finite differences in our DFT code, 3 runs (149 atoms): 1,595 to 2,397 s each on 16 vCPUs (AMD EPYC, Intel Xeon).", "search for the lowest product with the learned potential PET-MAD and D3(BJ) (149 atoms): 492 s on 16 vCPUs (AMD EPYC)."]}